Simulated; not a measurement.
{"formula": "Zn2In", "space_group": "Fd-3m", "property": "plasma frequency and Fermi velocity", "method": {"name": "r²SCAN", "program": "The DFT code and BoltzTraP2 26.3.1", "known_error": "In our tests on 28 metals, its plasma frequencies missed the measured ones by 13% in the median and were mostly too high, most of all in the magnets Fe and FeSn, at 1.7 and 2.6 times the measured."}, "notes": ["BoltzTraP2 interpolated the bands from 2925 irreducible k-points. The sums over the Fermi surface are at 300 K, without spin–orbit coupling. The plasma frequency is Drude's, unscreened. All electrons are taken to have one mean free path λ, which isn't calculated. Correlations that make electrons heavier are left out."], "values": {"plasma_frequency_eV": 10.81, "rms_fermi_velocity_1e5_m_per_s": 15.3, "resistivity_times_mean_free_path_1e-16_ohm_m2": 6.65}, "structure": {"origin_choice": 2, "cell": {"a": 7.568}, "sites": [["Zn", "16c", 0, 0, 0], ["In", "8b", 0.375, 0.375, 0.375]], "relaxed_in": "r²SCAN", "starting_structure": "a calculated one from the Open Quantum Materials Database"}, "ground_state": {"method": "r²SCAN", "program": "dft", "energy_above_hull_meV_per_atom": 104, "magnetic_order": "none"}, "notes_on_the_results": {"notes": ["On their own k-mesh, these sums have 0.34 states per eV and atom at the Fermi level.", "The remaining notes are on the crystal's structure and ground state.", "Another structure of this formula, one from Alexandria in space group P6_3/mmc, lies 22 meV per atom below the crystal."]}, "run_times": {"this_property": ["r²SCAN single point with band energies, 8 runs (6 atoms, 432 k-points): from 9 s (bands at 35 k-points) to 33 s (bands at 320 k-points) on 4 vCPUs (Intel Xeon), summing to 3.0 min.", "r²SCAN single point with band energies, 5 runs (6 atoms, 432 k-points): from 11 s (bands at 975 k-points) to 21 s (bands at 413 k-points) on 16 vCPUs (Intel Xeon), summing to 78 s.", "BoltzTraP2, band interpolation and Boltzmann transport, 6 runs (6 atoms, 6 bands): from 9 s (35 irreducible k-points) to 2.1 min (2,925 irreducible k-points) on 4 vCPUs (AMD EPYC), summing to 3.1 min.", "Together these used 45 vCPU-minutes."]}}